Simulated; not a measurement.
{"formula": "Sr3GaP3", "space_group": "Cmce", "property": "effective masses", "method": {"name": "r²SCAN+rVV10 without spin–orbit coupling or phonons, as the bare bands' conductivity masses, averaged over each edge's carriers at 300 K", "program": "The DFT code and BoltzTraP2 26.3.1", "known_error": "In our tests against HSE06 with spin–orbit coupling, r²SCAN's mean masses were 8% off for the electrons of 12 semiconductors and 13% off for the holes of nine, which were mostly too light."}, "notes": ["A carrier's mass is the harmonic mean over directions.", "The distance to the next band is the least at one k-point, among the states within 0.1 eV of the edge."], "caution": "The crystal's structure or ground state is in some doubt; see the notes after the results.", "values": {"electron_mass_mₑ": 0.56, "electron_masses_by_direction_mₑ": {"along c": 0.45, "along b": 0.58, "along a": 0.7}, "electron_density_of_states_mass_mₑ": 0.55, "effective_density_of_conduction_states_at_300_K_per_cm3": 1e+19, "conduction_bottom_at": "Γ", "distance_to_the_next_conduction_band_eV": 0.41, "hole_mass_mₑ": 0.8, "hole_masses_by_direction_mₑ": {"along c": 0.41, "along b": 1.3, "along a": 1.9}, "hole_density_of_states_mass_mₑ": 0.94, "effective_density_of_valence_states_at_300_K_per_cm3": 2.3e+19, "valence_top_at": "Γ", "distance_to_the_next_valence_band_eV": 0.02}, "structure": {"cell": {"a": 18.733, "b": 6.382, "c": 12.385}, "sites": [["Sr", "8f", 0, 0.1781, 0.1492], ["Sr", "16g", 0.1764, 0.1901, 0.8692], ["Ga", "8d", 0.4138, 0, 0], ["P", "8f", 0, 0.2042, 0.3983], ["P", "16g", 0.1588, 0.2044, 0.6199]], "relaxed_in": "r²SCAN+rVV10", "starting_structure": "a measured one from the Crystallography Open Database"}, "ground_state": {"method": "r²SCAN+rVV10", "program": "dft", "energy_above_hull_meV_per_atom": 0, "magnetic_order": "none"}, "notes_on_the_results": {"notes": ["The remaining notes are on the crystal's structure and ground state.", "Learned potentials relaxed some other structures of this formula and put them higher, and DFT didn't calculate them, so one may still be lower.", "At its size, the gap in r²SCAN+rVV10 is typically 20 to 40% too narrow, by our tests, and can be under half the real one."]}, "run_times": {"this_property": ["r²SCAN+rVV10 single point with band energies, 6 runs (28 atoms, 45 k-points): from 11 s (bands at 23 k-points) to 51 s (bands at 320 k-points) on 16 vCPUs (AMD EPYC), summing to 3.2 min.", "BoltzTraP2, band interpolation and Boltzmann transport (28 atoms, 10 bands, 273 irreducible k-points): 6 s on 4 vCPUs (AMD EPYC).", "Together these used 52 vCPU-minutes."]}}